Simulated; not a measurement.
{"formula": "Cu3VO6", "space_group": "Cmc2_1", "property": "orbital make-up of the electronic states", "method": {"name": "r²SCAN, with Löwdin's projections of the states", "program": "our DFT code", "known_error": "In our tests on 61 crystals, our DFT code and VASP agreed within 0.05 eV on a centre and 1 point on a share nine times in ten, but another choice of orbitals often changes a share by 10 to 60% of itself, and typically moves a centre by 0.1 eV, or by 0.3 for an early metal's d and 0.7 for a metal's p."}, "notes": ["Our DFT code projects the states on free atoms' orbitals, made orthogonal by Löwdin's method, and our own script averages over energy, so counts and shares are approximate.", "A shell's centre is the mean energy of the middle 80% of its filled states, over all its element's atoms, and its marks are the means around their 10% and 90% points. Its count includes its share of the bonds, so a formally empty shell has one too.", "What a shell has below the lowest energy that is counted, as in the 2s bands of N, O and F, is left out, so its count can be short.", "Energies are from the valence-band top, and states are counted down to −12 eV. A shell may have gaps between its marks, so its centre is a mean and needn't be a level. Weight in a distant band can pull a mark far out, and the centre too.", "The shares of the highest filled and the lowest empty state are means over any states that are degenerate with them. Those within 0.3 eV can differ, since a flatter band nearby can outweigh that state.", "The rest of the states lies in shells that aren't named, such as most elements' outer s, or in no orbital, as between the atoms. Most metals' empty p shells aren't projected on, so their neighbours' counts and shares take in part of that weight.", "The remaining notes are on the crystal's structure and ground state.", "r²SCAN can choose the wrong magnetic order, or give one to a crystal that really has none."], "caution": "The crystal's structure or ground state is in some doubt; see the notes after the results.", "structure": {"cell": {"a": 7.934, "b": 11.853, "c": 5.303}, "sites": [["Cu", "4a", 0, 0.0074, 0], ["Cu", "8b", 0.181, 0.3916, 0.13], ["V", "4a", 0, 0.3018, 0.5988], ["O", "4a", 0, 0.3374, 0.9235], ["O", "4a", 0, 0.4192, 0.3877], ["O", "8b", 0.1581, 0.0036, 0.7493], ["O", "8b", 0.1693, 0.2247, 0.5321]], "relaxed_in": "r²SCAN", "starting_structure": "a calculated one from the Alexandria database"}, "values": {"filled_shells": {"Cu 3d": {"electrons_per_atom": 9.1, "centre_eV": -2.54, "lower_mark_eV": -5.3, "upper_mark_eV": -0.8}, "V 3d": {"electrons_per_atom": 3.0, "centre_eV": -3.85, "lower_mark_eV": -5.5, "upper_mark_eV": -1.4}, "O 2p": {"electrons_per_atom": 4.9, "centre_eV": -3.36, "lower_mark_eV": -5.7, "upper_mark_eV": -0.8}}, "shares_within_0.3_eV_of_the_valence_band_top_percent": {"O 2p": 54, "Cu 3d": 41, "V 3d": 2, "the rest": 3}, "shares_within_0.3_eV_of_the_conduction_band_bottom_percent": {"Cu 3d": 47, "O 2p": 45, "V 3d": 2, "the rest": 6}, "shares_of_the_highest_filled_state_percent": {"O 2p": 58, "Cu 3d": 37, "V 3d": 2, "the rest": 3}, "shares_of_the_lowest_empty_state_percent": {"Cu 3d": 49, "O 2p": 43, "V 3d": 2, "the rest": 6}}, "ground_state": {"method": "r²SCAN", "program": "our DFT code", "energy_above_hull_meV_per_atom": 64, "magnetic_order": "antiferromagnetic"}, "notes_on_the_results": {"notes": ["The remaining notes are on the crystal's structure and ground state.", "Without a U, the gap in r²SCAN of a compound with moments on an open d shell can be several times too narrow."]}, "run_times": {"this_property": ["Our DFT code, r²SCAN single point with density of states (40 atoms, 72 k-points, 385-point k-mesh for the density of states, spin-polarised): 7.5 min on 16 vCPUs (AMD EPYC)."]}}